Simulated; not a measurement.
{"formula": "CaPt3O6", "space_group": "Cmmm", "property": "point defect", "of": {"defect": "O vacancy", "site": ["O", "8p", 0.2059, 0.3699, 0]}, "method": {"name": "HSE06 supercell at one k-point, with the atoms held where r²SCAN left them after a search in PBEsol, and corrected for its size", "program": "VASP 6.6.1, with our DFT code for the band gap and the permittivities, our DFT code for the step to the valence-band top, and pydefect 0.10.1 for the correction", "known_error": "Seven anion vacancies' levels were 0.5 eV from measured ones on average. Any check of this hybrid's levels against measurement, here or in the notes, used r²SCAN's step from the supercell's highest filled level to the valence-band top. None was repeated with the hybrid's own step, which is used here. That step is calculated in our DFT code, and is taken to be the same in VASP."}, "notes": ["This method has missed carriers that trap themselves on low-spin Co in its oxides, so it may miss one on Pt here, and a level near a band edge may in truth be deeper."], "caution": "Some of these results are doubtful; see the notes after them.", "values": {"host_band_gap_eV": 1.11, "stable_charges": [0, -1], "transition_levels": [{"charges": "0/-1", "above_valence_band_eV": 0.33, "below_conduction_band_eV": 0.78}]}, "structure": {"cell": {"a": 7.228, "b": 10.181, "c": 3.228}, "sites": [["Ca", "2a", 0, 0, 0], ["Pt", "2b", 0.5, 0, 0], ["Pt", "4f", 0.25, 0.25, 0.5], ["O", "4j", 0, 0.1625, 0.5], ["O", "8p", 0.2059, 0.3699, 0]], "relaxed_in": "r²SCAN", "starting_structure": "a calculated one, made by putting other elements into a structure from the Materials Project or the Crystallography Open Database and relaxing it with the learned potential PET-OMat"}, "ground_state": {"method": "r²SCAN", "program": "our DFT code", "energy_above_hull_meV_per_atom": 0, "magnetic_order": "none"}, "notes_on_the_results": {"notes": ["Charges from +2 to −2 were calculated, in a supercell of 80 atoms whose images lie 9.7 Å apart. There, at one mean-value k-point, away from Γ, VASP relaxed 15 defect structures with PBEsol, and then, with r²SCAN, the best at each charge that the defect held. A relaxation stops, often at its first step in the second functional, once it is predicted to gain under 4 meV more in the first or 8 meV in the second, and that gain is counted. One that runs out of steps may have up to 50 meV left. The size correction (after Kumagai and Oba) uses a static permittivity of 11.8 to 18.0 by axis, from our DFT code's perturbation theory with r²SCAN. That functional gives this crystal a direct gap of only 0.31 eV, so the permittivity is a rough one, from a coarse k-mesh that avoids the points of high symmetry. Of two sites it is on the one that is lowest at a charge of 0, by 0.38 eV in PBEsol. Its other charges were started only there, and on another site its levels may differ.", "VASP then ran HSE06 on three of the defect's structures and on the perfect cell, with the atoms held. Those are the states that were stable in r²SCAN or might become so, and the hybrid hasn't tested any other charge. The valence-band top is the perfect cell's highest level, moved by HSE06's own step from its k-point to the true top, and the gap of 1.1 eV is HSE06's by our DFT code. These values leave out spin–orbit coupling, which narrows the ground state's gap by 0.04 eV. The step from the perfect cell's highest filled level to the valence-band top is 0.68 eV, by two HSE06 runs in our DFT code on r²SCAN's structures: the perfect supercell at its one k-point, and the crystal's own cell on a k-mesh. Having only one k-point shifts that level, usually downwards through the exact exchange, and counting the step from it cancels that error.", "As the Fermi level rises through the gap, the defect's charge goes from 0 to −1. (0/−1) lies 0.33 eV above the valence-band top and 0.78 eV below the conduction-band bottom. No positive state was found to be stable in the gap.", "At a charge of 0, its 3 nearest Pt (at first 1.99 to 2.05 Å away) move about 0.15 Å inwards. At a charge of −1, with one unpaired electron and 58% of the atoms' spin on two Pt, its 3 nearest Pt (at first 1.99 to 2.05 Å away) move about 0.2 Å inwards.", "At a charge of −2, HSE06 leaves a force of 1.0 eV/Å, net of any in the perfect cell, on an atom of a localised state that misses being stable by 0.22 eV, so that state might gain up to some tenths of an eV by relaxing.", "The remaining notes are on the crystal's structure and ground state.", "In r²SCAN, a gap as narrow as this crystal's is often half the real one, or less."]}, "run_times": {"this_property": ["Our DFT code, r²SCAN single point (10 atoms, 105 k-points): 3 s on 4 vCPUs (Intel Xeon 6975P-C).", "Our DFT code, HSE06 single point with band energies (10 atoms, 150 k-points, bands at 4 k-points): 66 s on 16 vCPUs (AMD EPYC).", "Our DFT code, r²SCAN single point with band energies (10 atoms, 150 k-points, bands at 4 k-points): 8 s on 4 vCPUs (AMD EPYC).", "Our DFT code, r²SCAN DFPT permittivity and Born charges with their ground state (10 atoms, 105 k-points): 1.8 min on 16 vCPUs (AMD EPYC).", "Our DFT code, r²SCAN DFPT Γ-point phonons with their ground state (10 atoms, 105 k-points): 8.4 min on 16 vCPUs (AMD EPYC).", "pydefect, finite-size charge corrections, 15 runs: 2 to 4 s each on 4 vCPUs, summing to 37 s.", "Our DFT code, HSE06 single point of the perfect supercell for the step to the valence-band top (80 atoms, 1 k-point): 50 s on 16 vCPUs (Intel Xeon).", "Our DFT code, HSE06 single point with band edges for the step to the valence-band top (10 atoms, 200 k-points): 50 s on 16 vCPUs (Intel Xeon).", "Its runs, timed or not, include those on the perfect crystal, and the semilocal search for the defect's structures."]}}